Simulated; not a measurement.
{"formula": "Mo3As7", "space_group": "Im-3m", "property": "electric field gradients and quadrupole couplings", "method": {"name": "r²SCAN", "program": "dft", "known_error": "In our tests on 74 crystals, 83 quadrupole couplings of various elements lay typically 10% from the measured ones, and within 25% four times in five, though small ones can be far off."}, "notes": ["The gradients are for atoms at rest. Vzz is the tensor's principal value of largest size. A coupling is the size of eQVzz/h, for the isotope's tabulated quadrupole moment Q (Stone, IAEA, INDC(NDS)-0833, 2021). A site's number counts its element's sites in the structure's order."], "caution": "Some of these results are doubtful; see the notes after them.", "structure": {"cell": {"a": 8.879}, "sites": [["Mo", "12e", 0.3371, 0, 0], ["As", "12d", 0.25, 0, 0.5], ["As", "16f", 0.1689, 0.1689, 0.1689]], "relaxed_in": "r²SCAN", "starting_structure": "a guess, made by putting other elements into another crystal's structure, and relaxing or resizing it with learned potentials"}, "values": {"sites": {"Mo": {"Vzz_1e21_V_per_m2": -0.83, "asymmetry": 0.0, "isotope": "95Mo", "quadrupole_coupling_size_MHz": 0.443, "highest_NQR_line_MHz": 0.133}, "As1": {"Vzz_1e21_V_per_m2": -1.64, "asymmetry": 0.0, "Vzz_axis": "along ⟨100⟩", "isotope": "75As", "quadrupole_coupling_size_MHz": 12.3, "highest_NQR_line_MHz": 6.16}, "As2": {"Vzz_1e21_V_per_m2": 13.3, "asymmetry": 0.0, "Vzz_axis": "along ⟨111⟩ (towards a neighbouring As)", "isotope": "75As", "quadrupole_coupling_size_MHz": 99.8, "highest_NQR_line_MHz": 49.9}}}, "ground_state": {"method": "r²SCAN", "program": "dft", "energy_above_hull_meV_per_atom": 82, "magnetic_order": "none"}, "notes_on_the_results": {"notes": ["By Löwdin's projections, As1's p orbital along the axis of Vzz holds 1.14 electrons, and the two across it 1.14 each on average; As2's p orbital along the axis of Vzz holds 0.99 electrons, and the two across it 1.16 each on average. These counts move charge from anions to cations, so they compare only between sites with like neighbours, and to about 0.03 electron. In our tests an imbalance of under 0.2 electron followed the gradient poorly.", "At Mo, a coarser mesh of k-points may change the gradient by up to a quarter, or by 0.04 × 10²¹ V/m² where it is small."]}, "run_times": {"this_property": ["r²SCAN single point with electric field gradients (20 atoms, 500 k-points): 14 s on 16 vCPUs (Intel Xeon).", "r²SCAN single point with electric field gradients (20 atoms, 7×7×7 k-mesh): 55 s on 4 vCPUs (Intel Xeon).", "r²SCAN single point (20 atoms, 7×7×7 k-mesh): 39 s on 4 vCPUs (Intel Xeon).", "Together these used 10 vCPU-minutes."]}}